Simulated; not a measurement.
{"formula": "PtRuO4", "space_group": "P2_1/c", "property": "orbital make-up of the electronic states", "method": {"name": "r²SCAN, with Löwdin's projections of the states", "program": "our DFT code", "known_error": "In our tests on 61 crystals, our DFT code and VASP agreed within 0.05 eV on a centre and 1 point on a share nine times in ten, but another choice of orbitals often changes a share by 10 to 60% of itself, and typically moves a centre by 0.1 eV, or by 0.3 for an early metal's d and 0.7 for a metal's p."}, "notes": ["Our DFT code projects the states on free atoms' orbitals, made orthogonal by Löwdin's method, and our own script averages over energy, so counts and shares are approximate.", "A shell's centre is the mean energy of the middle 80% of its filled states, over all its element's atoms, and its marks are the means around their 10% and 90% points. Its count includes its share of the bonds, so a formally empty shell has one too.", "What a shell has below the lowest energy that is counted, as in the 2s bands of N, O and F, is left out, so its count can be short.", "Energies are from the valence-band top, and states are counted down to −12 eV. A shell may have gaps between its marks, so its centre is a mean and needn't be a level. Weight in a distant band can pull a mark far out, and the centre too.", "The shares of the highest filled and the lowest empty state are means over any states that are degenerate with them. Those within 0.3 eV can differ, since a flatter band nearby can outweigh that state.", "The rest of the states lies in shells that aren't named, such as most elements' outer s, or in no orbital, as between the atoms. Most metals' empty p shells aren't projected on, so their neighbours' counts and shares take in part of that weight.", "These states are calculated without spin–orbit coupling, which would split Pt 5d.", "The remaining notes are on the crystal's structure and ground state.", "The magnetic orders were compared without spin–orbit coupling, which is strong on Ru, and can change which is lowest.", "r²SCAN can choose the wrong magnetic order, or give one to a crystal that really has none."], "caution": "The crystal's structure or ground state is in some doubt; see the notes after the results.", "structure": {"cell": {"a": 5.488, "b": 4.544, "c": 5.486, "beta": 110.19}, "sites": [["Pt", "2a", 0, 0, 0], ["Ru", "2d", 0.5, 0, 0.5], ["O", "4e", 0.1547, 0.1834, 0.3513], ["O", "4e", 0.3511, 0.6909, 0.6546]], "relaxed_in": "r²SCAN", "starting_structure": "a calculated one from the Alexandria database"}, "values": {"filled_shells": {"Pt 5d": {"electrons_per_atom": 7.6, "centre_eV": -4.56, "lower_mark_eV": -8.0, "upper_mark_eV": -1.4}, "Ru 4d": {"electrons_per_atom": 5.9, "centre_eV": -3.35, "lower_mark_eV": -7.6, "upper_mark_eV": -0.5}, "O 2p": {"electrons_per_atom": 4.8, "centre_eV": -4.84, "lower_mark_eV": -7.9, "upper_mark_eV": -1.5}}, "shares_within_0.3_eV_of_the_valence_band_top_percent": {"O 2p": 49, "Ru 4d": 29, "Pt 5d": 19, "the rest": 2}, "shares_within_0.3_eV_of_the_conduction_band_bottom_percent": {"Ru 4d": 54, "O 2p": 31, "Pt 5d": 10, "the rest": 5}, "shares_of_the_highest_filled_state_percent": {"O 2p": 49, "Pt 5d": 26, "Ru 4d": 22, "the rest": 3}, "shares_of_the_lowest_empty_state_percent": {"Pt 5d": 44, "Ru 4d": 25, "O 2p": 14, "the rest": 17}}, "ground_state": {"method": "r²SCAN", "program": "our DFT code", "energy_above_hull_meV_per_atom": 0, "magnetic_order": "antiferromagnetic"}, "notes_on_the_results": {"notes": ["The remaining notes are on the crystal's structure and ground state.", "Without a U, the gap in r²SCAN of a compound with moments on an open d shell can be several times too narrow."]}, "run_times": {"this_property": ["Our DFT code, r²SCAN single point with density of states (24 atoms, 126 k-points, 720-point k-mesh for the density of states, spin-polarised): 1.7 min on 16 vCPUs (AMD EPYC)."]}}